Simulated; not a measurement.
{"formula": "Ir(SH)S", "space_group": "P2_1/m", "property": "refractive index and optical absorption", "method": {"name": "r²SCAN+rVV10 by independent particles, moved to HSE06's gap, without excitons, local fields, phonons or spin–orbit coupling", "program": "dft", "known_error": "In our tests on 54 crystals with direct gaps over 1.2 eV, it missed the refractive index measured below the gap by 3% on average, while Abbe numbers were about a quarter too high, and absorption near the edge was often only half the measured."}, "notes": ["Local fields would lower the index and the absorption most for light polarised perpendicular to its layers. In our tests on four layered semiconductors, that index less the one within the layers was 0.2 to 0.6 too high, so a large birefringence may be half the real one, and a small one many times too small or of the wrong sign. If p, d or f levels of Ir form a band edge, spin–orbit coupling mixes them, which can brighten a weak or forbidden transition, though not one that parity forbids, and can shrink the spread between polarisations.", "The onsets share the error of HSE06's gap. In our tests on nine compounds of Pd, Pt or Ir without moments, none an oxide, fluoride or chloride, HSE06 missed the measured gap by 0.3 eV on average, either way.", "Coordinates of k are in the reciprocal axes of the conventional cell.", "The remaining notes are on the crystal's structure and ground state.", "The gap in r²SCAN+rVV10 is typically 20 to 30% too narrow, by our tests."], "structure": {"cell": {"a": 6.165, "b": 3.605, "c": 6.251, "beta": 109.28}, "sites": [["Ir", "2e", 0.0017, 0.25, 0.2454], ["H", "2e", 0.4258, 0.25, 0.7323], ["S", "2e", 0.1858, 0.25, 0.6469], ["S", "2e", 0.7965, 0.25, 0.8536]], "relaxed_in": "r²SCAN+rVV10", "starting_structure": "a calculated one from the Alexandria database"}, "values": {"refractive_index_at_long_wavelengths": 2.76, "electronic_permittivity": 7.64, "refractive_index_at_589_nm": 3.01, "refractive_index_at_589_nm_by_polarisation": {"perpendicular to the bc plane": 2.79, "along b": 3.1, "along c": 3.11}, "birefringence_at_long_wavelengths": 0.265, "birefringence_at_589_nm": 0.312, "abbe_number": null, "onset_of_direct_absorption_at_1_per_μm_eV": 2.56, "onset_above_band_gap_eV": 0.24, "onset_of_direct_absorption_at_10_per_μm_eV": 2.97, "direct_absorption_at_589_nm_per_μm": 0, "efficiency_of_an_ideal_solar_cell_0.5_μm_thick_by_direct_absorption_percent": 10.6}, "ground_state": {"method": "r²SCAN+rVV10", "program": "dft", "energy_above_hull_meV_per_atom": 52, "magnetic_order": "none"}, "notes_on_the_results": {"notes": ["Every transition is moved up by 0.89 eV, which makes the least direct gap 2.48 eV, as in HSE06. The band gap in HSE06 is 2.32 eV, and without phonons nothing is absorbed between the two.", "The transition across r²SCAN+rVV10's least direct gap, at a point near k = (0.15, 0, −0.52), is weak: its Kane energy 2|p|²/m is 0.30 eV, as a mean over polarisations. The first transition at that point whose mean Kane energy is 1 eV or more lies 1.05 eV higher.", "Some polarisation reaches 1 per μm at 2.49 eV, and at 2.65 eV all of them do, a spread of 0.16 eV. The first polarisation lies at 44° from a and the last along b, 90° apart.", "Up to 9 eV, the mean ε₂, smoothed by 0.1 eV, has peaks of 8.9 at 4.6 eV and 11 at 6.9 eV.", "The mean index rises by 0.3144 from 656 to 486 nm, for an Abbe number of 6.4, which doesn't count, since the crystal absorbs at or near those wavelengths.", "Sunlight (AM1.5G) offers 8.6 mA/cm² above the band gap of 2.32 eV, of which a film 500 nm thick on a mirror, with no reflection at its front, absorbs 5.7 by direct transitions. With only the radiative loss of a perfect absorber with that gap, a film's efficiency would be 10.6%."]}, "run_times": {"this_property": ["HSE06 single point with band energies (8 atoms, 128 k-points, bands at 7 k-points): 30 s on 16 vCPUs (Intel Xeon).", "r²SCAN+rVV10 single point with independent-particle optics (8 atoms, 120 k-points, 60-point k-mesh for the optics, 68 bands, k·p interpolation between the k-points): 35 s on 4 vCPUs (Intel Xeon).", "r²SCAN+rVV10 single point with independent-particle optics (8 atoms, 120 k-points, 1 k-point for the optics, 23 empty bands): 13 s on 4 vCPUs (Intel Xeon).", "Together these used 11 vCPU-minutes."]}}